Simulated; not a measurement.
{"formula": "Bi", "space_group": "C2/m", "property": "dilute substitutional solute", "of": {"solute": "La"}, "method": {"name": "r²SCAN+rVV10 supercell, relaxed in a fixed cell and corrected for its strain", "program": "dft", "known_error": "In pure non-magnetic metals, plain r²SCAN missed 22 measured heats of solution by 0.13 eV on average and up to 0.5, 32 changes of volume by 0.6 Å³ and up to 3.8, with transition metals' the worst, and 18 bindings with a vacancy by 0.07 eV and up to 0.2, and all three heats at saturation were 0.3 to 0.7 eV too high."}, "notes": ["One atom of La took the place of one of Bi in a supercell of 48 atoms that repeats every 12.6 Å, and the atoms were relaxed in the fixed cell.", "The values leave out spin–orbit coupling."], "caution": "The crystal's structure or ground state is in some doubt; see the notes after the results.", "values": {"replaces": "Bi", "heat_of_solution_from_its_element_eV": -1.77, "the_same_with_the_replaced_atom_put_in_its_reference_form_eV": -1.83, "heat_of_solution_at_saturation_eV": null, "change_of_volume_Å3_per_solute_atom": 7.7}, "structure": {"cell": {"a": 6.79, "b": 6.233, "c": 3.318, "beta": 109.23}, "sites": [["Bi", "4i", 0.2411, 0, 0.1223]], "relaxed_in": "r²SCAN+rVV10", "starting_structure": "a calculated one from the Materials Project"}, "ground_state": {"method": "r²SCAN+rVV10", "program": "dft", "energy_above_hull_meV_per_atom": 66, "magnetic_order": "none"}, "notes_on_the_results": {"notes": ["Its heat of solution is −1.77 eV, counted from double hcp La (space group P6_3/mmc), so dissolving it gives off heat. At saturation the heat is 0.89 eV, with a chemical potential, counted from the element at 0 K, of −2.66 eV for La, in equilibrium with elemental Bi and solid LaBi₂ from our own calculations. That heat depends on how stable solid LaBi₂ really is, for which only a predicted structure was used. The higher the heat at saturation, the less dissolves. The host lies 66 meV per atom above the reference form of its element. The replaced atom is counted as joining the host itself, but the solute's chemical potential at saturation is the one beside that form, so where a compound sets it, that heat is lower than it would be beside the host. The heat at saturation isn't settled for this form of the host, and is only for information.", "Relaxing moves the nearest atoms: 6 Bi by between 0.48 Å inwards and 0.43 Å outwards. The La ends 0.80 Å off the site, and as nearest neighbours has 9 Bi at 3.28 to 3.89 Å. By the cell's stress and the host's bulk modulus, each atom of La would swell the crystal by 7.7 Å³, or 23% of a mean atom's volume. The solute is set against the supercell relaxed without it, which lies 0.04 eV above the undistorted crystal. This state has no moments, and no run started with one on the solute.", "No site between the atoms was calculated. The cell was relaxed again after the La had been pushed 0.3 Å off its place, so that no symmetry could hold it. That gained no more than 0.02 eV. A lower form may still have been missed. Zero-point motion and the entropy of vibrations are left out.", "The remaining notes are on the crystal's structure and ground state.", "Started from a learned potential's guess instead, DFT relaxes the crystal into another form, with space group Pm-3m and 33.80 Å³ per atom, which is 13 meV per atom lower.", "Another structure of this formula, a measured one (COD 9009658) in space group R-3m, lies 66 meV per atom below the crystal."]}, "run_times": {"this_property": ["Choice of a supercell: 3 s on 16 vCPUs (Intel Xeon).", "r²SCAN+rVV10 single point (2 atoms, 2,160 k-points): 16 s on 16 vCPUs (AMD EPYC).", "r²SCAN+rVV10 single point, 4 runs: from 13 s (2 atoms, 2,160 k-points) to 2.4 min (48 atoms, 90 k-points) on 16 vCPUs (Intel Xeon), summing to 4.9 min.", "r²SCAN+rVV10 relaxation in a fixed cell, 3 runs (48 atoms, 12 k-points): from 73 s (7 steps) to 2.0 min (6 steps) on 16 vCPUs (Intel Xeon), summing to 4.8 min.", "Together these used 2.7 vCPU-hours.", "Its runs, timed or not, include those on the perfect crystal, but not any shared ones behind its elements' energies and its competing phases."]}}